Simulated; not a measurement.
{"formula": "CsCmPo2", "space_group": "R-3m", "property": "band gap", "method": {"name": "HSE06, without phonons or spin–orbit coupling", "program": "dft", "known_error": "We have no test on such magnets, and in our tests on four magnetic dioxides of actinides HSE06 missed the measured gap by 0.3 eV on average."}, "notes": ["Whether the gap is direct is judged in the zone of the magnetic cell, which is twice as large as the crystal's primitive cell and folds its bands.", "Spin–orbit coupling, which is left out, may narrow this gap.", "In our tests on 27 insulators with polonium, it took 0.7 eV off the gap in the median, and up to 1.5.", "HSE06 with spin–orbit coupling isn't set up here for magnets.", "The remaining notes are on the crystal's structure and ground state.", "Nearly all the compounds of Cm and Po from which the hull is built are copies of like elements' compounds, so a missing competing phase is likelier than usual.", "The ground state's two gaps alone don't show whether spin–orbit coupling has inverted the bands.", "r²SCAN+rVV10 can choose the wrong magnetic order, or give one to a crystal that really has none."], "structure": {"cell": {"a": 4.678, "c": 27.12}, "sites": [["Cs", "3a", 0, 0, 0], ["Cm", "3b", 0, 0, 0.5], ["Po", "6c", 0, 0, 0.2323]], "relaxed_in": "r²SCAN+rVV10", "starting_structure": "a guess, made by putting other elements into another crystal's structure, with its cell estimated from like compounds, by learned potentials and a fit to DFT's volumes"}, "values": {"band_gap_eV": 1.72, "gap_type": "indirect", "least_direct_gap_eV": 1.84, "band_gap_with_spin_orbit_eV": null}, "ground_state": {"method": "r²SCAN+rVV10", "program": "dft", "energy_above_hull_meV_per_atom": 0, "band_gap_eV": 1.46, "band_gap_with_spin_orbit_eV": 0.8, "magnetic_order": "antiferromagnetic"}, "run_times": {"this_property": ["HSE06 single point with band energies (8 atoms, 25 k-points, bands at 5 k-points, spin-polarised): 3.5 min on 16 vCPUs (AMD EPYC).", "PBEsol+U single point (8 atoms, 9 k-points, spin-polarised): 6 s on 4 vCPUs (AMD EPYC).", "HSE06 single point (8 atoms, 25 k-points, spin-polarised): 2.2 min on 16 vCPUs (AMD EPYC).", "Together these used 92 vCPU-minutes."]}}